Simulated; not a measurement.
{"formula": "ScSb3Te6", "space_group": "R-3m", "property": "vacancy", "of": {"defect": "Sc vacancy", "charge": 0}, "method": {"name": "r²SCAN+rVV10 supercell, relaxed in a fixed cell", "program": "dft", "known_error": "In 25 pure metals the vacancy's energy was 0.3 eV from the measured one on average and up to 1.1 eV off, and five vacancies other than O's in compounds with a gap were 0.2 to 1.1 eV too low; no alloy or metallic compound was checked, and of magnetic compounds only two oxides, whose O vacancies were 0.3 and 0.9 eV too high."}, "notes": ["It is in a supercell of 60 atoms that repeats every 11.5 Å.", "In the compound the chemical potential of Sc is at most its element's, and wherever it is lower, the vacancy costs less by as much.", "This functional tends to spread holes that may really be localised, with a distortion and a deep level, and no starting structure was made to localise a single one.", "Only the neutral defect was calculated, though in a crystal with a gap a charged one may cost less.", "The values leave out spin–orbit coupling.", "The remaining notes are on the crystal's structure and ground state.", "Without spin–orbit coupling, a narrow gap in r²SCAN+rVV10 of a compound of Sb, Te, Hg or Tl can be too wide as well as too narrow."], "caution": "Some of these results are doubtful; see the notes after them.", "structure": {"cell": {"a": 8.486, "c": 31.159}, "sites": [["Sc", "6c", 0, 0, 0.3897], ["Sb", "18h", 0.166, 0.834, 0.9348], ["Te", "3a", 0, 0, 0], ["Te", "6c", 0, 0, 0.2133], ["Te", "9e", 0.5, 0, 0], ["Te", "18h", 0.1575, 0.8425, 0.5524]], "relaxed_in": "r²SCAN+rVV10", "starting_structure": "an ordered model of a disordered alloy, made by putting other elements into a structure from the Materials Project or the Crystallography Open Database and relaxing it with the learned potential PET-OMat"}, "values": {"formation_energy_with_its_atom_put_in_its_element_eV": 4.57, "the_same_with_no_atom_moved_eV": 5.08, "element_as": "hcp Sc (space group P6_3/mmc, ferromagnetic in r²SCAN+rVV10, unlike the real metal; the moments lower that metal by about 40 meV per Sc atom)", "change_of_net_moment_muB": null}, "ground_state": {"method": "r²SCAN+rVV10", "program": "dft", "energy_above_hull_meV_per_atom": 8, "magnetic_order": "none"}, "notes_on_the_results": {"notes": ["Relaxing moves the nearest atoms: 6 Te by 0.10 to 0.25 Å outwards.", "It has no moment in this cell, where both spins share an odd number of electrons equally, though a lone vacancy would have at least one unpaired. The crystal's gap in r²SCAN+rVV10 is 0.70 eV, and the vacancy leaves 3.0 holes in the valence band or near it. Electrons or holes crowd the band of so small a cell, and an estimate of that, 0.21 eV, has been taken off the energy. Even so, the vacancy's energy can lie 0.5 eV from a lone one's.", "A learned potential (PET-OMat) gave DFT its first guess, and found no other low minimum by pushing the atoms around this vacancy. Three further starting structures for DFT had a new bond between two of the vacancy's anions. Those gave no clearly lower form."]}, "run_times": {"this_property": ["The learned potential PET-OMat, relaxations of a supercell with a vacancy (59 atoms, 1 defect position): 29 s on 16 vCPUs (AMD EPYC).", "r²SCAN+rVV10 relaxation in a fixed cell, 9 runs (6 k-points): from 54 s (60 atoms, 5 steps) to 3.0 min (59 atoms, 11 steps) on 16 vCPUs (AMD EPYC), summing to 17 min.", "r²SCAN+rVV10 single point, 12 runs: from 18 s (20 atoms, 72 k-points) to 4.6 min (59 atoms, 24 k-points, spin-polarised) on 16 vCPUs (AMD EPYC), summing to 22 min.", "r²SCAN+rVV10 single point (20 atoms, 18 k-points): 26 s on 4 vCPUs (AMD EPYC).", "Together these used 11 vCPU-hours.", "Its runs, timed or not, include those on the perfect crystal, but not any shared ones behind its element's energy."]}}